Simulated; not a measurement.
{"formula": "Ba2Au4In3Bi", "space_group": "P-4m2", "property": "optical response and colour of a metal", "method": {"name": "r²SCAN", "program": "dft", "known_error": "In our tests on 21 metals, its reflectance near 633 nm missed the measured one by 4 percentage points in the median, but by 19 to 28 in copper, TiN and AuAl₂, and in an earlier test by 38 in VN."}, "notes": ["The spectrum is that of independent particles, without local fields or spin–orbit coupling. The free electrons' damping isn't calculated, but taken as 0.1 eV. The transitions between bands are smeared by 0.1 eV, and their lifetimes, which would smooth peaks and dips, are left out.", "A reflectance is a flat surface's at normal incidence, and the colour is that of its mirror reflection in daylight. They and ε are means over polarisations. The film is free-standing and has that mean ε, and the sunlight is AM1.5G. The sphere is far smaller than the wavelength, and a value for a range is a mean over photon energy.", "r²SCAN puts the filled d bands of Au too high, so any transitions from them begin too low, in a true metal by some tenths of an eV.", "The lowest plasmon is taken as the first energy at which ε₁ rises through zero with an ε₂ under 2, or under 5 if that zero is sharp. The strongest peak of energy loss can lie far higher. Over 8 eV ε₁ often grazes zero, so the plasmon can be many eV wide, and another zero could have counted. Its energy hasn't been tested against measurement."], "structure": {"cell": {"a": 5.032, "c": 10.779}, "sites": [["Ba", "2g", 0, 0.5, 0.2433], ["Au", "1a", 0, 0, 0], ["Au", "1b", 0.5, 0.5, 0], ["Au", "2g", 0, 0.5, 0.6387], ["In", "1c", 0.5, 0.5, 0.5], ["In", "2g", 0, 0.5, 0.8901], ["Bi", "1d", 0, 0, 0.5]], "relaxed_in": "r²SCAN", "starting_structure": "a calculated one from the Alexandria database"}, "values": {"unscreened_plasma_energy_of_free_electrons_eV": 3.39, "least_unscreened_plasma_energy_over_polarisations_eV": 2.24, "polarisation_of_plasmon_and_onset": "across c", "lowest_plasmon_eV": 9.92, "interband_onset_eV": null, "reflectance_percent": {"450 nm": 60, "550 nm": 63, "633 nm": 66, "650 nm": 66}, "permittivity_at_633_nm": {"ε1": -10, "ε2": 17}, "interband_ε2": {"0.5 eV": 108, "0.75 eV": 53, "1 eV": 38, "1.25 eV": 29, "1.5 eV": 24, "2 eV": 16, "3 eV": 6.5, "5 eV": 6.0}, "plasmonic_quality_−ε1/ε2_at_633_nm": 0.6, "colour_CIELAB": {"L*": 84, "a*": 0, "b*": 4, "C*": 4}, "sunlight_absorbed_by_an_opaque_piece_percent": 35, "daylight_through_a_10_nm_film_percent": 29, "width_of_hyperbolic_range_eV": 0.0, "absorption_of_a_small_sphere_in_water_um2_per_um3": {"400 to 700 nm": 24, "700 to 1350 nm": 4.9}, "mean_interband_ε2_from_800_to_2500_nm": 44}, "ground_state": {"method": "r²SCAN", "program": "dft", "energy_above_hull_meV_per_atom": 65, "magnetic_order": "none"}, "notes_on_the_results": {"notes": ["The free electrons' plasma energy is 3.39 eV (3.8 across c and 2.2 along c). The plasmon is given for light polarised across c, where the crystal conducts best. With the transitions between bands, the lowest plasmon lies at 9.92 eV, where that polarisation's ε₁ rises through zero and ε₂, with the free electrons' part, is 1.1.", "For light polarised across c, the ε₂ of the transitions between bands is already over 1 at 0.3 eV, the lowest energy that is looked at, so no onset is given. A clear window, in which it stays under 1 just above the plasmon, is looked for only where the plasmon lies under 5 eV.", "At 633 nm, by axis, ε is −13 + 16i across c and −3.8 + 20i along c. Depending on the polarisation, it reflects 70% across c and 57% along c, a contrast of 13 points.", "The absorption of a small sphere of it in water has no strong, clear peak between 0.5 and 5 eV, but rises to 76 μm² per μm³ by 5 eV. The sphere's plasmon needs ε₁ near −3.5 and a small ε₂.", "From 3.24 eV to 4.16 eV, ε₁ is negative for one polarisation and positive for another, and that is the widest of several such stretches. But to count as hyperbolic it has to be larger in size than ε₂ in both, and no such range is 0.05 eV wide. Within that stretch it comes nearest at 3.92 eV, where ε is −1.8 + 5.2i across c and 1.7 + 7.5i along c."]}, "run_times": {"this_property": ["r²SCAN single point with independent-particle optics (10 atoms, 216 k-points, 163 bands, k·p interpolation between the k-points): 1.9 min on 4 vCPUs (Intel Xeon)."]}}